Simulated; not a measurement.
{"reaction": "[Nb(NMe2)5]2 → 2 Nb(NMe2)5", "what": "Splitting the dimer of pentakis(dimethylamido)niobium, in the gas", "ligands": {"NMe2": "dimethylamido"}, "about": "Each species is calculated as one uncharged molecule in vacuum, in its lowest form found, whatever its form in a real solid, liquid or vapour. Molecules are chosen to fill series, and some have never been made.", "series": ["Splitting the dimer of M(NMe2)5, in the gas", "Splitting the dimer of NbZ5, in the gas"], "method": {"program": "The DFT code, in Gaussian basis sets, with all electrons and scalar relativity (X2C).", "structures": "Shapes, conformers and spins were searched with the learned potential OrbMol-v2. The lowest few of each spin were then relaxed in PBE0-D3(BJ), which also gave the harmonic vibrations. That used x2c-TZVPPall on C and H, and the energies' basis on other atoms.", "energies": "Single points on those structures, each with a search for lower electronic states, in x2c-TZVPPall (quadruple zeta from K on) with added diffuse functions, and with no counterpoise correction. Open shells are unrestricted, and so is a singlet where that lowers it. Each species has the spin that is lowest in ωB97M-V, which is the main method. ωB97M(2) is a double hybrid.", "thermal_terms": "An ideal gas at 1 bar, of rigid rotors with PBE0-D3(BJ)'s unscaled harmonic vibrations. The entropy of modes under about 100 cm⁻¹ is damped by Grimme's formula. Only one conformer counts, so entropies and free energies of floppy molecules are rough. All the methods share these terms, and the spin–orbit shift.", "charges_and_bond_orders": "Intrinsic charges and spin populations come from the DFT code's own form of intrinsic atomic orbitals, and bond orders are Wiberg–Mayer indices in similar orbitals.", "spin_orbit_coupling": "Its shift is that of self-consistent two-component PBE0, in a triple-zeta basis with spin–orbit core potentials on heavy atoms. A light degenerate radical has its first-order lowering instead, and a free F, Cl or Br atom has its hydride's shift plus that lowering (an atom's from the DFT code's built-in PBE atom)."}, "check_against_measurements": "This reaction counts as unchecked, as the check had too few cases like it. On 20 measured enthalpies of splitting dimers (halides of Li, Na, K, Al, Ga, In, Sn and Fe, and Al2Me6), ωB97M-V is off by a mean of 5 kJ/mol (3.1%), and passes the marks that were set beforehand.", "check_of_the_search": "Of 139 random reactions that were searched again, with 2.5 times the effort and other random starts, 0 of 263 species and 2 of 32 saddles came out over 4 kJ/mol lower. The largest fall in a barrier was 41 kJ/mol (13%). The reaction enthalpies moved by a mean of 0.1 kJ/mol (0.04%). That leaves out 1 whose repeat hadn't ended.", "products_less_reactants": {"enthalpy_at_298_K_kJ_per_mol": {"ωB97M-V": 34.1, "PBE0-D3(BJ)": 28.4, "r²SCAN-D4": 26.2, "ωB97M(2)": 30.6}, "agreement": "The 4 values agree on its sign. They span 8 kJ/mol, or 23% of ωB97M-V's.", "its_parts_kJ_per_mol": {"ωB97M-V electronic energy": 41.5, "spin–orbit shift": 0.0, "PBE0-D3(BJ) zero-point energy": -6.0, "heating to 298 K": -1.4}, "PBE0-D3(BJ)_entropy_at_298_K_J_per_mol_K": 206, "ωB97M-V_Gibbs_energy_at_1_bar_kJ_per_mol": {"298 K": -27, "500 K": -73, "700 K": -117}, "D3(BJ)_dispersion's_part_of_PBE0's_value_kJ_per_mol": 44.7}, "ceilings_on_the_rate": {"method": "A rough ceiling, as no path was searched: the equilibrium constant, times the rate at which the two products would rejoin if every collision of hard spheres 5 Å across did so, and at most kT/h. A barrier to rejoining, a change of spin or the need to line up makes the real rate lower, perhaps by powers of ten. It's the forward rate alone, in the high-pressure limit, so a small molecule at a reactor's pressure can be far slower, and a surface far faster. The rates aren't checked against measurements, and an error of 10 kJ/mol changes one 8-fold at 300 °C. The methods share their entropies, whose error can be tenfold too, and isn't in the spread.", "200 °C": "In every method it's at the cap that kT/h sets, 10^13.0 per s, so the energies don't limit it.", "300 °C": "In every method it's at the cap that kT/h sets, 10^13.1 per s, so the energies don't limit it.", "400 °C": "In every method it's at the cap that kT/h sets, 10^13.1 per s, so the energies don't limit it."}, "species": [{"species": "[Nb(NMe2)5]2", "name": "pentakis(dimethylamido)niobium dimer", "formula": "C20H60N10Nb2", "spin": "singlet", "starts_relaxed": {"by the learned potential": 80, "by DFT, until clearly higher": 3}, "in_PBE0-D3(BJ)": {"bonds_to_the_centre": [{"ligand": "NMe2", "count": 4, "distances_Å": {"Nb–N": 2.028}, "bond_order": 0.89, "relaxed_force_constant_N_per_m": 260, "ligand's_intrinsic_charge_e": -0.31}, {"ligand": "NMe2", "count": 4, "distances_Å": {"Nb–N": 2.042}, "bond_order": 0.9, "relaxed_force_constant_N_per_m": 251, "ligand's_intrinsic_charge_e": -0.31}, {"ligand": "NMe2", "count": 2, "distances_Å": {"Nb–N": 1.981}, "bond_order": 0.99, "relaxed_force_constant_N_per_m": 323, "ligand's_intrinsic_charge_e": -0.26}], "angles_degrees": {"N–Nb–N": [86, 87, 104, 106, 148, 152]}, "distance_between_the_centres_Å": 6.387, "bond_order_between_the_centres": 0.0, "centre's_charge_e": {"intrinsic": 1.49, "Bader": 2.52}, "dipole_moment_D": 0.06, "highest_filled_level_eV": -5.43, "orbital_gap_eV": 4.71, "zero_point_energy_kJ_per_mol": 2156.9, "entropy_at_298_K_J_per_mol_K": 1129, "strongest_harmonic_infrared_bands_[cm⁻¹,km/mol]": [[988, 925], [2957, 440], [2969, 1155], [2977, 711], [2993, 606]], "atoms_Å": "Nb 0.000 0.000 0.000; C 0.497 -2.268 -1.921; N -0.444 -1.247 -1.537; C -1.548 -1.184 -2.452; H 0.883 -2.124 -2.942; H 0.024 -3.261 -1.895; H 1.355 -2.290 -1.247; H -1.234 -0.877 -3.462; H -2.033 -2.166 -2.558; H -2.295 -0.470 -2.106; C -2.636 -1.404 0.520; N -1.979 -0.117 0.491; C -2.956 0.927 0.639; H -3.121 -1.564 1.494; H -1.926 -2.214 0.358; H -3.423 -1.485 -0.244; H -3.501 0.837 1.590; H -2.484 1.905 0.606; H -3.714 0.888 -0.160; C 0.255 -1.654 2.534; N 0.904 -1.122 1.360; C 2.296 -1.500 1.307; H 0.736 -1.288 3.452; H -0.795 -1.366 2.564; H 0.309 -2.751 2.553; H 2.840 -1.134 2.189; H 2.777 -1.092 0.419; H 2.407 -2.593 1.285; C -0.351 2.037 2.185; N -0.065 1.869 0.782; C -0.004 3.138 0.116; H -1.292 2.580 2.361; H 0.448 2.612 2.676; H -0.429 1.075 2.692; H -0.968 3.672 0.149; H 0.733 3.801 0.592; H 0.273 3.015 -0.929; C 1.689 0.631 -2.608; N 1.525 0.673 -1.179; C 2.589 1.460 -0.597; H 2.625 0.126 -2.889; H 1.740 1.642 -3.037; H 0.862 0.106 -3.081; H 2.470 1.546 0.483; H 2.629 2.475 -1.017; H 3.565 0.994 -0.797; Nb -1.922 5.487 -2.644; C -0.499 6.668 -0.118; N -1.568 6.720 -1.074; C -2.545 7.715 -0.713; H -0.044 7.659 0.025; H -0.843 6.333 0.874; H 0.279 5.979 -0.447; H -2.093 8.718 -0.707; H -2.969 7.548 0.289; H -3.375 7.729 -1.420; C 0.684 6.959 -3.066; N 0.071 5.650 -3.056; C 1.089 4.639 -3.151; H 1.213 7.128 -4.015; H -0.061 7.745 -2.948; H 1.427 7.074 -2.263; H 1.669 4.738 -4.081; H 0.648 3.646 -3.127; H 1.811 4.711 -2.323; C -2.089 7.089 -5.221; N -2.774 6.594 -4.050; C -4.162 6.992 -4.043; H -2.547 6.701 -6.141; H -1.041 6.794 -5.212; H -2.135 8.186 -5.271; H -4.687 6.615 -4.932; H -4.673 6.610 -3.161; H -4.258 8.087 -4.047; C -1.406 3.425 -4.776; N -1.781 3.611 -3.397; C -1.901 2.349 -2.725; H -0.466 2.864 -4.883; H -2.180 2.860 -5.316; H -1.275 4.381 -5.284; H -0.944 1.805 -2.692; H -2.614 1.690 -3.242; H -2.244 2.485 -1.701; C -3.735 4.801 -0.135; N -3.506 4.800 -1.556; C -4.535 4.025 -2.212; H -4.683 5.299 0.117; H -3.806 3.778 0.260; H -2.930 5.311 0.389; H -4.359 3.965 -3.286; H -4.594 3.000 -1.819; H -5.522 4.484 -2.053"}}, {"species": "Nb(NMe2)5", "name": "pentakis(dimethylamido)niobium", "formula": "C10H30N5Nb", "spin": "singlet", "starts_relaxed": {"by the learned potential": 40, "by DFT, until clearly higher": 1}, "in_PBE0-D3(BJ)": {"bonds_to_the_centre": [{"ligand": "NMe2", "count": 2, "distances_Å": {"Nb–N": 2.022}, "bond_order": 0.9, "relaxed_force_constant_N_per_m": 253, "ligand's_intrinsic_charge_e": -0.31}, {"ligand": "NMe2", "count": 2, "distances_Å": {"Nb–N": 2.04}, "bond_order": 0.9, "relaxed_force_constant_N_per_m": 243, "ligand's_intrinsic_charge_e": -0.31}, {"ligand": "NMe2", "count": 1, "distances_Å": {"Nb–N": 1.984}, "bond_order": 0.98, "relaxed_force_constant_N_per_m": 323, "ligand's_intrinsic_charge_e": -0.27}], "angles_degrees": {"N–Nb–N": [85, 87, 102, 109, 141, 156]}, "centre's_charge_e": {"intrinsic": 1.49, "Bader": 2.52}, "dipole_moment_D": 0.57, "highest_filled_level_eV": -5.45, "orbital_gap_eV": 4.81, "zero_point_energy_kJ_per_mol": 1075.5, "entropy_at_298_K_J_per_mol_K": 668, "strongest_harmonic_infrared_bands_[cm⁻¹,km/mol]": [[985, 512], [2956, 376], [2967, 619], [2978, 228], [2993, 389]], "atoms_Å": "Nb 0.000 0.000 0.000; C -3.018 -0.655 0.308; N -1.992 0.127 -0.322; C -2.547 1.195 -1.111; H -3.736 -1.043 -0.429; H -3.601 -0.068 1.036; H -2.585 -1.504 0.840; H -3.170 0.793 -1.923; H -1.760 1.798 -1.566; H -3.182 1.874 -0.523; C 1.181 -0.232 2.860; N 1.338 -0.444 1.449; C 2.522 -1.208 1.153; H 0.323 0.411 3.061; H 1.027 -1.176 3.407; H 2.073 0.241 3.297; H 2.529 -2.190 1.650; H 3.422 -0.671 1.487; H 2.619 -1.385 0.081; C -1.307 2.401 1.612; N -0.198 1.816 0.908; C 1.008 2.563 1.180; H -2.210 1.811 1.469; H -1.110 2.464 2.693; H -1.506 3.427 1.271; H 1.867 2.127 0.669; H 0.903 3.603 0.839; H 1.241 2.598 2.254; C -0.909 -2.513 -1.354; N -0.224 -2.020 -0.181; C -0.084 -3.073 0.787; H -1.040 -1.724 -2.096; H -0.336 -3.326 -1.822; H -1.904 -2.915 -1.113; H 0.534 -3.897 0.402; H -1.060 -3.511 1.049; H 0.372 -2.700 1.701; C 1.029 1.798 -2.227; N 0.966 0.468 -1.668; C 1.698 -0.479 -2.476; H 0.499 2.510 -1.596; H 0.580 1.828 -3.230; H 2.069 2.137 -2.324; H 2.762 -0.212 -2.533; H 1.312 -0.502 -3.505; H 1.620 -1.484 -2.063"}}], "notes_on_the_results": {"remarks": ["The lowest dimer found is a loose pair, with no bonded bridge."]}, "run_times": ["search over shapes, conformers and spins, with the learned potential OrbMol-v2, 2 runs (46 to 92 atoms): 698 to 5,124 s each on 4 vCPUs (AMD EPYC).", "PBE0-D3(BJ) relaxations and vibrations, in the DFT code (92 atoms): 260 s on one H200.", "single points in four functionals, with PBE0's charges and bond orders, in the DFT code (92 atoms): 77 s on one H200.", "PBE0-D3(BJ) relaxations and vibrations, in the DFT code (46 atoms): 822 s on 16 vCPUs (AMD EPYC).", "single points in four functionals, with PBE0's charges and bond orders, in the DFT code (46 atoms): 380 s on 16 vCPUs (AMD EPYC).", "PBE0 single points without and with spin–orbit coupling, in the DFT code (92 atoms): 283 s on 32 vCPUs (Intel Xeon).", "PBE0 single points without and with spin–orbit coupling, in the DFT code (46 atoms): 61 s on 16 vCPUs (AMD EPYC)."]}